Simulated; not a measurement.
{"formula": "LaAgIn2", "space_group": "Cmcm", "property": "surface energy and work function", "of": {"face": "(1 1 0)", "termination": "La, with Ag at 0.48 Å beneath it as cut"}, "method": {"name": "r²SCAN on a slab", "program": "dft", "known_error": "In our r²SCAN tests, work functions were 0.2 eV too low on average and up to 0.7 (37 faces of 16 crystals), and five elements' mean surface energies within 21% of measurement; compounds' are untested."}, "notes": ["The surface stress is rough: in our test on one face of a metal, it went from 0.8 to 1.9 N/m with the mesh and the thickness.", "The cut breaks 17.8 La–In (3.31 to 3.77 Å), 8.9 Ag–In (2.97 Å) and 8.9 La–Ag (3.29 to 3.38 Å) bonds per nm², for the two new faces together.", "The slab is bare and stoichiometric. A learned potential (PET-OMat) chose its cut and starting positions, from which r²SCAN relaxed it. A reconstruction may have been missed, and no other thickness was tried."], "structure": {"cell": {"a": 4.893, "b": 11.24, "c": 7.319}, "sites": [["La", "4c", 0, 0.0923, 0.25], ["Ag", "4c", 0, 0.7998, 0.25], ["In", "8f", 0, 0.3733, 0.0501]], "relaxed_in": "r²SCAN", "starting_structure": "a calculated one from the Alexandria database", "slab": {"atoms": 24, "thickness_A": 13.5, "surface_cell": {"a": 6.13, "b": 7.32, "gamma": 90.0}}}, "values": {"surface_energy_J_per_m2": 0.92, "work_function_eV": 2.63, "tensile_surface_stress_averaged_over_directions_N_per_m": 0.7, "outer_atoms_move_out_from_slab_middle_A": {"La": -0.26}}, "ground_state": {"method": "r²SCAN", "program": "dft", "energy_above_hull_meV_per_atom": 6, "magnetic_order": "none"}, "run_times": {"this_property": ["The learned potential PET-OMat, first guess at the structure, which DFT may not use (8 atoms): 11 s on 4 vCPUs (AMD EPYC).", "The learned potential PET-OMat, screening and relaxations of candidate slabs, 3 runs (at most 112 atoms): from 37 s (1 face) to 2.4 min (13 faces) on 16 vCPUs (AMD EPYC), summing to 3.6 min.", "r²SCAN relaxation in a fixed cell, 5 runs (cell with vacuum): from 32 s (24 atoms, 40 k-points, 5 steps) to 1.9 min (32 atoms, 24 k-points, 5 steps) on 16 vCPUs (Intel Xeon), summing to 5.7 min.", "r²SCAN single point, 9 runs: from 10 s (8 atoms, 1,152 k-points) to 2.4 min (32 atoms, 54 k-points, cell with vacuum) on 16 vCPUs, summing to 7.7 min.", "Together these used 4.6 vCPU-hours.", "These runs were for 5 cuts of its faces together."]}}